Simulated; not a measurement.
{"formula": "La2Mg6Ge3", "space_group": "P-62m", "property": "optical response and colour of a metal", "method": {"name": "r²SCAN", "program": "dft", "known_error": "In our tests on 21 metals, its reflectance near 633 nm missed the measured one by 4 percentage points in the median, but by 19 to 28 in copper, TiN and AuAl₂, and in an earlier test by 38 in VN."}, "notes": ["The spectrum is that of independent particles, without local fields or spin–orbit coupling. The free electrons' damping isn't calculated, but taken as 0.1 eV. The transitions between bands are smeared by 0.1 eV, and their lifetimes, which would smooth peaks and dips, are left out.", "A reflectance is a flat surface's at normal incidence, and the colour is that of its mirror reflection in daylight. They and ε are means over polarisations. The film is free-standing and has that mean ε, and the sunlight is AM1.5G. The sphere is far smaller than the wavelength, and a value for a range is a mean over photon energy. The dip is the lowest clear local minimum from 390 to 750 nm, and its place is only rough.", "r²SCAN misplaces the f levels of La, so the transitions from or to them are unreliable."], "caution": "Some of these results are doubtful; see the notes after them.", "structure": {"cell": {"a": 8.259, "c": 4.369}, "sites": [["La", "2c", "1/3", "2/3", 0], ["Mg", "3f", 0.2049, 0, 0], ["Mg", "3g", 0.7083, 0, 0.5], ["Ge", "3g", 0.388, 0, 0.5]], "relaxed_in": "r²SCAN", "starting_structure": "a calculated one from the Alexandria database"}, "values": {"unscreened_plasma_energy_of_free_electrons_eV": null, "polarisation_of_plasmon_and_onset": "none, as they are those of the mean ε", "lowest_plasmon_eV": null, "interband_onset_eV": null, "reflectance_percent": {"450 nm": 54, "550 nm": 58, "633 nm": 62, "650 nm": 61}, "permittivity_at_633_nm": {"ε1": 2.5, "ε2": 37}, "dip_in_reflectance": {"wavelength_nm": 480, "reflectance_percent": 51}, "interband_ε2": {"0.5 eV": 8.5, "0.75 eV": 20, "1 eV": 24, "1.25 eV": 29, "1.5 eV": 25, "2 eV": 35, "3 eV": 19, "5 eV": 5.2}, "colour_CIELAB": {"L*": 81, "a*": 4, "b*": 4, "C*": 6}, "sunlight_absorbed_by_an_opaque_piece_percent": 44, "daylight_through_a_10_nm_film_percent": 19, "width_of_hyperbolic_range_eV": 0.0, "absorption_of_a_small_sphere_in_water_um2_per_um3": {"400 to 700 nm": 12, "700 to 1350 nm": 2.9}, "mean_interband_ε2_from_800_to_2500_nm": 23}, "ground_state": {"method": "r²SCAN", "program": "dft", "energy_above_hull_meV_per_atom": 23, "magnetic_order": "none"}, "notes_on_the_results": {"notes": ["In this method it is a semimetal, whose few free carriers depend on how the Fermi level is smeared. Their plasma energy comes out about 1.4 eV (1.3 across c and 1.6 along c), which is too rough to count as a value, and the plasmon gets none either.", "Up to 8 eV, the mean ε₂ of the transitions between bands has a local peak of 37 at 1.9 eV. It is already over 1 at 0.3 eV, the lowest energy that is looked at, so no onset is given.", "At 633 nm, depending on the polarisation, it reflects 63% across c and 60% along c, a contrast of 3 points.", "The absorption of a small sphere of it in water has no strong, clear peak between 0.5 and 5 eV, but rises to 93 μm² per μm³ by 5 eV. The sphere's plasmon needs ε₁ near −3.5 and a small ε₂.", "From 2.46 eV to 2.81 eV, ε₁ is negative for one polarisation and positive for another. But to count as hyperbolic it has to be larger in size than ε₂ in both, and no such range is 0.05 eV wide. Within that stretch it comes nearest at 2.73 eV, where ε is 1.5 + 20i across c and −1.3 + 20i along c."]}, "run_times": {"this_property": ["r²SCAN single point with independent-particle optics (11 atoms, 270 k-points, 160 bands, k·p interpolation between the k-points): 1.9 min on 4 vCPUs (AMD EPYC)."]}}